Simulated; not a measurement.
{"formula": "Ba2CaMoO6", "space_group": "Fm-3m", "property": "surface energy and band edges", "of": {"face": "(1 1 1)", "termination": "half a plane of Ca, with Ba at 1.21 Å beneath it as cut"}, "method": {"name": "r²SCAN on a slab, with HSE06 for the band edges that are marked so", "program": "dft", "known_error": "In our tests on ten faces, ionisation energies were on average 0.4 eV off in HSE06 and 0.8 in r²SCAN, and up to 1.1 and 1.7 too low (MgO), and seven faces' affinities 0.3 and 0.4 eV off on average, and up to 0.9 and 1.2; the surface energy is untested."}, "notes": ["The cut leaves half of one plane on each side, and a face that ends in a whole plane can have very different values.", "The cut breaks 19.7 Ba–O (2.97 Å) and 9.8 Ca–O (2.28 Å) bonds per nm², for the two new faces together.", "The slab is bare and stoichiometric. A learned potential (PET-OMat) chose its cut and starting positions, from which r²SCAN relaxed it, with its middle held. A reconstruction may have been missed.", "The remaining notes are on the crystal's structure and ground state.", "The gap in r²SCAN is typically 20 to 30% too narrow, by our tests."], "values": {"surface_energy_J_per_m2": 1.15, "ionisation_energy_eV": 3.32, "electron_affinity_eV": 0.82, "ionisation_energy_hse06_eV": 3.93, "electron_affinity_hse06_eV": 0.47, "gap_at_face_eV": 2.5, "tensile_surface_stress_averaged_over_directions_N_per_m": 0.8, "outer_atoms_move_out_from_slab_middle_A": {"Ca": -0.17}}, "structure": {"cell": {"a": 8.391}, "sites": [["Ba", "8c", 0.25, 0.25, 0.25], ["Ca", "4a", 0, 0, 0], ["Mo", "4b", 0.5, 0.5, 0.5], ["O", "24e", 0.2712, 0, 0]], "relaxed_in": "r²SCAN", "starting_structure": "a measured one from the Crystallography Open Database", "slab": {"atoms": 100, "thickness_A": 24.2, "surface_cell": {"a": 5.93, "b": 10.28, "gamma": 90.0}}}, "ground_state": {"method": "r²SCAN", "program": "dft", "energy_above_hull_meV_per_atom": 0, "magnetic_order": "none"}, "run_times": {"this_property": ["The learned potential PET-OMat, first guess at the structure, which DFT may not use (10 atoms): 11 s on 4 vCPUs (AMD EPYC).", "The learned potential PET-OMat, screening and relaxations of candidate slabs, 3 runs (at most 128 atoms): from 87 s (1 face) to 5.9 min (7 faces) on 16 vCPUs, summing to 9.5 min.", "r²SCAN single point, 6 runs (cell with vacuum): from 18 s (50 atoms, 16 k-points) to 2.6 min (100 atoms, 8 k-points) on 16 vCPUs, summing to 4.5 min.", "r²SCAN single point, 7 runs: from 10 s (10 atoms, 96 k-points) to 44 s (40 atoms, 12 k-points, cell with vacuum) on 4 vCPUs (AMD EPYC), summing to 2.8 min.", "r²SCAN relaxation in a fixed cell, 6 runs (cell with vacuum): from 13 s (50 atoms, 9 k-points, 5 steps) to 96 s (100 atoms, 6 k-points, 10 steps) on 16 vCPUs (AMD EPYC), summing to 3.7 min.", "r²SCAN single point with band energies, 3 runs (cell with vacuum): from 37 s (50 atoms, 16 k-points, bands at 17 k-points) to 1.8 min (100 atoms, 8 k-points, bands at 18 k-points) on 16 vCPUs (AMD EPYC), summing to 3.4 min.", "r²SCAN single point with band energies (10 atoms, 4×4×4 k-mesh, bands at 1 k-point): 6 s on 4 vCPUs (AMD EPYC).", "HSE06 single point (10 atoms, 4×4×4 k-mesh): 5 s on 16 vCPUs (AMD EPYC).", "HSE06 single point, 3 runs (cell with vacuum): from 2.3 min (30 atoms, 9 k-points) to 20 min (60 atoms, 6 k-points) on 16 vCPUs (AMD EPYC), summing to 29 min.", "Together these used 14 vCPU-hours.", "These runs were for 3 cuts of its faces together."]}}